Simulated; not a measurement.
{"formula": "CeFe3B2", "space_group": "Cmmm", "property": "Bader charges", "method": {"name": "r²SCAN, with Bader's analysis of the density", "program": "our DFT code", "known_error": "In our tests on over 100 crystals, our DFT code's and VASP's mean charges of an element differed by 0.01 e in the median, and by about 0.3 e at most, in perchlorates, where our DFT code's match a calculation with all the electrons."}, "notes": ["Sites are numbered by element in the order of the structure's list, and are given only where an element's atoms differ by 0.05 e or more.", "A Bader charge is not an oxidation state: in a salt it's usually smaller, and in an alloy it also counts how the atoms share the space.", "Our own script averages the atoms' charges, and gives any maximum of the density on a bond between two like atoms of a non-metal or metalloid to those atoms.", "Electrons between the atoms, as in an electride, count as an atom's unless the density has a maximum there.", "The remaining notes are on the crystal's structure and ground state.", "r²SCAN leaves the 4f electron of trivalent Ce at the Fermi level, which can make an insulator a metal. A partly filled 4f shell has several states in r²SCAN, and a calculation can end in one that is up to 0.1 eV per atom above the lowest. r²SCAN puts the magnetic metals Cr, Fe and Co too low in energy beside many of their compounds, so one that has been made can seem unstable, most of all where that element is among its competing phases.", "r²SCAN can give a metal moments that are too large, or that the real one lacks, and can choose the wrong order."], "values": {"mean_charges_e": {"Ce": 1.2, "Fe": 0.11, "B": -0.76}, "charges_of_unlike_sites_e": {"Fe1": 0.04, "Fe2": 0.14}, "mean_basin_volumes_Å3": {"Ce": 17.3, "Fe": 11.0, "B": 9.4}}, "structure": {"cell": {"a": 4.984, "b": 9.406, "c": 2.954}, "sites": [["Ce", "2a", 0, 0, 0], ["Fe", "2c", 0.5, 0, 0.5], ["Fe", "4f", 0.25, 0.25, 0.5], ["B", "4i", 0, 0.3413, 0]], "relaxed_in": "r²SCAN", "starting_structure": "a calculated one, made by putting other elements into a structure from the Materials Project or the Crystallography Open Database and relaxing it with the learned potential PET-OMat"}, "ground_state": {"method": "r²SCAN", "program": "our DFT code", "energy_above_hull_meV_per_atom": 100, "magnetic_order": "ferrimagnetic"}, "notes_on_the_results": {"notes": ["The remaining notes are on the crystal's structure and ground state.", "The crystal's relaxation began in space group P6/mmm with 6 atoms in the primitive cell, and didn't keep that symmetry."]}, "run_times": {"this_property": ["Our DFT code, r²SCAN single point with Bader charges (6 atoms, 1,248 k-points, spin-polarised): 1.9 min on 4 vCPUs (Intel Xeon)."]}}